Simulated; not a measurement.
{"formula": "GeO2", "space_group": "P4_12_12", "property": "point defect", "of": {"defect": "interstitial Ge"}, "method": {"name": "r²SCAN supercell at one k-point, searched from several starting structures in PBEsol, relaxed in VASP, given its energies by single points in our DFT code, corrected for its size, and set against HSE06's band edges", "program": "VASP 6.6.1 for the supercells' structures, with our DFT code for their energies, our DFT code for the band edges and the permittivity, and pydefect 0.10.1 for the correction", "known_error": "This sort of defect wasn't checked systematically, but donors' levels deeper than 0.1 eV were 0.4 eV from measured ones on average, and anion vacancies' 0.6 eV; formation energies were 0.5 eV off for Schottky and Frenkel pairs, nearly all in halides, and a like calculation of neutral oxygen vacancies was 0.8 eV off. All those tests but the oxygen vacancies' had VASP's energies for the supercells, and not our DFT code's. The cells weren't relaxed again in our DFT code, which would usually change the energies only slightly. A capture's relaxation and emission peak are more sensitive to that."}, "notes": ["Charges from +4 to 0 were calculated, in a supercell of 48 atoms whose images lie 10.0 Å apart. There, at one mean-value k-point, away from Γ, VASP relaxed 22 defect structures with PBEsol, and then, with r²SCAN, the best at each charge that the defect held. A relaxation stops, often at its first step in the second functional, once it is predicted to gain under 4 meV more in the first or 8 meV in the second, and that gain is counted. One that runs out of steps may have up to 50 meV left. The size correction (after Kumagai and Oba) uses a static permittivity of 4.7 to 5.7 by axis.", "The remaining notes are on the crystal's structure and ground state.", "The gap in r²SCAN is typically 20 to 30% too narrow, by our tests."], "caution": "Some of these results are doubtful; see the notes after them.", "structure": {"cell": {"a": 4.98, "c": 7.11}, "sites": [["Ge", "4a", 0.1742, 0.1742, 0], ["O", "8b", 0.1671, 0.7742, 0.4573]], "relaxed_in": "r²SCAN", "starting_structure": "a calculated one from the Materials Project"}, "values": {"host_band_gap_eV": 5.45, "stable_charges": null, "transition_levels": [{"charges": "+4/+2", "above_valence_band_eV": 0.57, "below_conduction_band_eV": 4.88}, {"charges": "+2/0", "above_valence_band_eV": null, "below_conduction_band_eV": null}], "formation_energy_with_fermi_level_at_valence_band_top_eV": {"+4": null, "+3": -5.07, "+2": -4.65, "+1": null, "0": 3.28}, "formation_energy_with_fermi_level_in_mid_gap_eV": 0.8, "growth_for_these_energies": {"favours_the_defect": "most", "chemical_potentials_from_elements_at_0_K_eV": {"Ge": 0.0}, "in_equilibrium_with": ["elemental Ge"]}, "opposite_growth": {"chemical_potentials_from_elements_at_0_K_eV": {"Ge": -3.04}, "in_equilibrium_with": ["O₂ gas at 1000 K and 1 bar"], "adds_to_formation_energy_eV": 3.04}}, "ground_state": {"method": "r²SCAN", "program": "our DFT code", "energy_above_hull_meV_per_atom": 72, "magnetic_order": "none"}, "notes_on_the_results": {"notes": ["Aligned by the mean electrostatic potential, HSE06's valence-band top lies 0.86 eV below r²SCAN's, and its conduction-band bottom 0.37 eV above r²SCAN's, whose gap is 4.21 eV with the supercell's settings. Unless it is said below, a deep level stays put while those edges move, so its depth changes by that edge's shift.", "The formation energies and levels are from single points in our DFT code with r²SCAN, at the same k-point, on the structures that VASP relaxed: the perfect cell's and the defect's at charges of +4, +3, +2, +1 and 0. The elements' energies are our DFT code's too, as the chemical potentials are. The structures, the spins, the orbitals that decide which states count and the relaxation that follows a capture are VASP's. So are r²SCAN's own gap and band edges above, and the energy by which the perfect crystal traps a carrier, which therefore compares only roughly with the energies here.", "The level (+4/+2) takes more than one electron at once (negative U), and there the charge +3 lies 0.15 eV higher.", "At a charge of +2, it has 4 O at 2.13 to 2.28 Å. At a charge of +4, it has 6 O at 1.95 to 2.02 Å, and 2 O atoms have moved 0.8 Å towards it. At a charge of 0, it has 3 O at 1.88 to 2.03 Å, and one O atom has moved 1.4 Å towards it.", "At a charge of +4, +2 and 0 at least one starting structure didn't settle, or rearranged the whole cell, and is left out. No run was made at a negative charge, since the search stops where PBEsol shows no level of the defect's own for more electrons, so such a state isn't ruled out.", "O₂ is taken as no richer than at 1000 K and 1 bar, and all else is at 0 K. With the Fermi level near enough to the valence-band top its energy is below zero, so it would form until it had pushed the Fermi level back.", "The size correction reaches 7.0 eV, so the energy at a charge of +4, +3 and +2 is less sure. The level (+4/+2) lies inside r²SCAN's own valence band, and would leave the gap if it moved with that edge to HSE06's. By this method, the last hole at a charge of +4 is bound hardly more deeply, if at all, than one that traps itself in the perfect crystal, which gains 0.70 eV with its self-interaction avoided. So it may belong or pass to the host, and that charge may not be stable. Each charge's spin was chosen at a k-point that splits degenerate levels, and in PBEsol unless another came close there, so a higher one may be the true one. Only the nearest neighbours are listed, so longer bonds may be left out. HSE06 often makes so wide a gap too narrow, by a few tenths of an eV or, in the widest, by over 2 eV, so levels may lie further from one edge or both than is given, and one just inside the true gap may be missed. The edges' error also passes into the formation energies of charged states, and of those with a shallow or localised carrier.", "At one or more charges, the potentials at the distant atoms, on which the correction for the supercell's size is aligned, disagree among themselves. So that correction is unusually uncertain there, and the values that it's likeliest to spoil aren't given.", "At some charges this defect may be lower with a carrier that traps itself beside it, since such a trap wasn't sought at every charge. So the values that this is likeliest to change aren't given, and the others are for the structures that were found.", "The remaining notes are on the crystal's structure and ground state.", "The crystal lies 72 meV per atom above another structure of this formula, one from the Materials Project in space group P4_2/mnm."]}, "run_times": {"this_property": ["Our DFT code, r²SCAN single point (12 atoms, 64 k-points): 4 s on 4 vCPUs (AMD EPYC 9R45).", "Our DFT code, HSE06 single point (12 atoms, 32 k-points): 11 s on 16 vCPUs (AMD EPYC).", "Our DFT code, r²SCAN single point with band energies (12 atoms, 108 k-points, bands at 4 k-points): 6 s on 4 vCPUs (Intel Xeon 6975P-C).", "Our DFT code, r²SCAN DFPT Γ-point phonons, permittivity and Born charges with their ground state (12 atoms, 64 k-points, further k-points of its own for the field's response): 24 s on 16 vCPUs (AMD EPYC).", "pydefect, finite-size charge corrections, 23 runs: 1 to 3 s each on 4 vCPUs (AMD EPYC), summing to 51 s.", "Our DFT code, r²SCAN single point, 6 runs (1 k-point): from 15 s (49 atoms, charged cell) to 24 s (49 atoms, spin-polarised, charged cell) on 4 vCPUs (Intel Xeon), summing to 1.9 min.", "Its runs, timed or not, include those on the perfect crystal, and any on an element, but not those behind its hull of competing phases."]}}